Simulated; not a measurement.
{"formula": "La3TiO6", "space_group": "Cmc2_1", "property": "effective masses", "method": {"name": "r²SCAN+U without spin–orbit coupling or phonons, as the bare bands' conductivity masses, averaged over each edge's carriers at 300 K", "program": "The DFT code and BoltzTraP2 26.3.1"}, "notes": ["A carrier's mass is the harmonic mean over directions.", "The distance to the next band is the least at one k-point, among the states within 0.1 eV of the edge.", "A density-of-states mass is that of one band with both spins which would hold as many carriers.", "The moments are held in their order, which a real crystal may have lost at 300 K. Another order, even of nearly the same energy, can halve or double a heavy mass.", "These masses can depend strongly on the U, and with the same U two codes differed by a quarter in one of our tests. Real carriers in such a crystal may hop as small polarons, which are left out.", "Coordinates of k are in the reciprocal axes of the conventional cell.", "The remaining notes are on the crystal's structure and ground state.", "r²SCAN+U can choose the wrong magnetic order, or give one to a crystal that really has none.", "A U can give moments to a compound with one d electron that really has none, as it does the metal SrVO₃, and VO₂, whose ions really pair."], "caution": "Some of these results are doubtful; see the notes after them.", "structure": {"cell": {"a": 9.489, "b": 11.819, "c": 5.759}, "sites": [["La", "4a", 0, 0.1046, 0], ["La", "8b", 0.195, 0.3923, 0.0393], ["Ti", "4a", 0, 0.3086, 0.5741], ["O", "4a", 0, 0.282, 0.2445], ["O", "4a", 0, 0.4492, 0.749], ["O", "8b", 0.1575, 0.2431, 0.7413], ["O", "8b", 0.1586, 0.0117, 0.2724]], "relaxed_in": "r²SCAN+U (U = 1.4 eV on Ti)", "starting_structure": "a calculated one from the Alexandria database"}, "values": {"electron_mass_mₑ": 2.0, "electron_masses_by_direction_mₑ": {"along a": 1.2, "along b": 2.4, "along c": 3.9}, "electron_density_of_states_mass_mₑ": 1.2, "effective_density_of_conduction_states_at_300_K_per_cm3": 3.2e+19, "conduction_bottom_at": "Γ", "distance_to_the_next_conduction_band_of_its_spin_eV": 0.28, "distance_to_the_conduction_bottom_of_the_other_spin_eV": 0.15, "hole_mass_mₑ": 23, "hole_masses_by_direction_mₑ": {"along c": 15, "along a": 26, "along b": 38}, "hole_density_of_states_mass_mₑ": 15, "effective_density_of_valence_states_at_300_K_per_cm3": 1.5e+21, "valence_top_at": "near k = (0, 0, 0.33)", "distance_to_the_next_valence_band_of_its_spin_eV": 0.0, "distance_to_the_valence_top_of_the_other_spin_eV": "over 3"}, "ground_state": {"method": "r²SCAN+U", "program": "dft", "energy_above_hull_meV_per_atom": 75, "magnetic_order": "ferromagnetic", "kind_of_order_is_decided_in_this_method": false}, "notes_on_the_results": {"notes": ["The valence band comes within 0.02 eV of its top at Γ too.", "Holes, whose edge lies at a point near k = (0, 0, 0.33): 15.2 mₑ along c, 26.4 along a and 37.5 along b, with a harmonic mean of 23.0. Their band comes within 0.02 eV of that edge at Γ, where the gap counts as direct. Their density-of-states mass, that of one band with both spins which would hold as many carriers as all their valleys do, is 15.4 mₑ. At the edge's own wavevector, the next band of its spin lies 0.04 eV lower. Among the states within 0.1 eV of the edge, that vertical distance falls to zero. The other spin's edge lies about 3.34 eV lower.", "The gap of these bands, 0.94 eV, is well under HSE06's, 1.76, but HSE06 can overstate the gaps of such compounds, so either may be the nearer.", "The remaining notes are on the crystal's structure and ground state.", "The magnetic order is undecided, since the lowest states are too close to rank with confidence.", "The gap depends on the order: in r²SCAN+U and on the same k-points, another state, with opposed spins and no net moment, has a gap that is 0.07 eV wider."], "on_the_method": {"known_error": "We have no test on magnets or on bands as narrow as its holes', whose masses depend strongly on the functional and the U, and whose real carriers often hop as small polarons."}}, "run_times": {"this_property": ["r²SCAN+U single point with band energies, 6 runs (20 atoms, 128 k-points, spin-polarised): from 42 s (bands at 1 k-point) to 3.5 min (bands at 320 k-points) on 16 vCPUs (AMD EPYC), summing to 11 min.", "BoltzTraP2, band interpolation and Boltzmann transport (20 atoms, 9 bands, 301 irreducible k-points): 4 s on 4 vCPUs (Intel Xeon).", "Together these used 3.0 vCPU-hours."]}}